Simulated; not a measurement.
{"formula": "Pt6SnBi", "space_group": "P4/mmm", "property": "electric field gradients and quadrupole couplings", "method": {"name": "r²SCAN", "program": "dft", "known_error": "These runs use's own PAW data, which differ from the ground state's."}, "notes": ["Spin–orbit coupling is left out, which can move the gradients at and beside Pt, Sn and Bi. In our tests it moved some heavy elements' by next to nothing, and Bi's in Bi₂Se₃ by over half."], "values": {"sites": {"Pt1": {"Vzz_1e21_V_per_m2": -15.1, "asymmetry": 0.0}, "Pt2": {"Vzz_1e21_V_per_m2": -17.4, "asymmetry": 0.0}, "Pt3": {"Vzz_1e21_V_per_m2": -17.2, "asymmetry": 0.1}, "Sn": {"Vzz_1e21_V_per_m2": -3.43, "asymmetry": 0.0}, "Bi": {"Vzz_1e21_V_per_m2": 11.1, "asymmetry": 0.0, "Vzz_axis": "along c", "isotope": "209Bi", "quadrupole_coupling_size_MHz": 113, "highest_NQR_line_MHz": 18.8}}}, "structure": {"cell": {"a": 4.095, "c": 8.115}, "sites": [["Pt", "1a", 0, 0, 0], ["Pt", "1b", 0, 0, 0.5], ["Pt", "4i", 0, 0.5, 0.2384], ["Sn", "1c", 0.5, 0.5, 0], ["Bi", "1d", 0.5, 0.5, 0.5]], "relaxed_in": "r²SCAN", "starting_structure": "a calculated one from the Alexandria database"}, "ground_state": {"method": "r²SCAN", "program": "dft", "energy_above_hull_meV_per_atom": 99, "magnetic_order": "none"}, "notes_on_the_results": {"notes": ["The gradients are for atoms at rest. Vzz is the tensor's principal value of largest size. A coupling is the size of eQVzz/h, for the isotope's tabulated quadrupole moment Q (Stone, IAEA, INDC(NDS)-0833, 2021, and for Bi arXiv:2503.19488). A site's number counts its element's sites in the structure's order.", "By Löwdin's projections in the DFT code, Bi's p orbital along the axis of Vzz holds 0.95 electrons, and the two across it 1.00 each on average. These counts move charge from anions to cations, so they compare only between sites with like neighbours, and to about 0.03 electron. In our tests an imbalance of under 0.2 electron followed the gradient poorly.", "The gradient at Pt1, Pt2 and Pt3 is what is left of large parts that cancel.", "At Pt1, Pt2, Pt3 and Sn, a coarser mesh of k-points may change the gradient by up to a quarter, or by 0.04 × 10²¹ V/m² where it is small.", "We haven't compared a gradient at Pt1, Pt2 and Pt3 with measurement, so the known error doesn't cover it.", "The remaining notes are on the crystal's structure and ground state.", "Spin–orbit coupling takes the ground state's density of states at the Fermi level from 0.43 to 0.55 per eV per atom."]}, "run_times": {"this_property": ["r²SCAN single point with electric field gradients (8 atoms, 2,744 k-points): 34 s on 4 vCPUs (Intel Xeon).", "r²SCAN single point with electric field gradients on a coarser k-mesh as a check (8 atoms, 1,352 k-points): 60 s on 4 vCPUs (Intel Xeon).", "r²SCAN single point (8 atoms, 648 k-points): 38 s on 4 vCPUs (Intel Xeon).", "Together these used 8.8 vCPU-minutes."]}}